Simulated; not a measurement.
{"formula": "Nb5Al2Sb", "space_group": "I4/mcm", "property": "Mössbauer parameters", "of": {"nucleus": "121Sb"}, "method": {"name": "r²SCAN", "program": "dft", "known_error": "In our tests its isomer shifts missed 16 measured ones by 0.5 mm/s on average, and its quadrupole couplings missed 83 measured ones of various elements, three of them Sb's, by 10% in the median."}, "notes": ["The parameters are for atoms at rest. Velocities are for the γ ray of 37.13 keV. The coupling is eQVzz, for the ground level's tabulated quadrupole moment Q of −543 mb (Stone, IAEA, INDC(NDS)-0833, 2021).", "The isomer shift is against InSb, from the density at the nucleus by a straight line that is fitted to the measured shifts of 16 sites. In our tests that line put InSb itself at +0.47 mm/s, and not at zero. How well it ranks similar crystals hasn't been tested.", "Spin–orbit coupling is left out, which can move the gradients at and beside Sb. In our tests it moved some heavy elements' by next to nothing, and Bi's in Bi₂Se₃ by over half."], "structure": {"cell": {"a": 6.837, "c": 12.245}, "sites": [["Nb", "4c", 0, 0, 0], ["Nb", "16l", 0.1633, 0.6633, 0.1487], ["Al", "8h", 0.3685, 0.8685, 0], ["Sb", "4a", 0, 0, 0.25]], "relaxed_in": "r²SCAN", "starting_structure": "a guess, made by putting other elements into another crystal's structure, and relaxing or resizing it with learned potentials"}, "values": {"sites": {"Sb": {"isomer_shift_mm_per_s": 2.72, "quadrupole_coupling_mm_per_s": -3.32, "Vzz_1e21_V_per_m2": 7.57, "asymmetry": 0, "Vzz_axis": "along c (towards a neighbouring Nb)"}}}, "ground_state": {"method": "r²SCAN", "program": "dft", "energy_above_hull_meV_per_atom": 26, "magnetic_order": "none"}, "notes_on_the_results": {"notes": ["By Löwdin's projections, Sb's valence shell holds 1.35 s and 3.46 p electrons, of which the p orbital along the axis of Vzz holds 1.13 electrons, and the two across it 1.17 each on average. These counts move charge from anions to cations, so they compare only between sites with like neighbours, and to about 0.03 electron. In our tests an imbalance of under 0.2 electron followed the gradient poorly. In a few test crystals an s electron was worth about −19 mm/s of shift, and a p electron +1."]}, "run_times": {"this_property": ["r²SCAN single point with electric field gradients (16 atoms, 800 k-points): 12 s on 16 vCPUs (AMD EPYC).", "r²SCAN single point with electric field gradients (16 atoms, 300 k-points): 22 s on 4 vCPUs (AMD EPYC).", "r²SCAN single point (16 atoms, 300 k-points): 38 s on 4 vCPUs (AMD EPYC).", "Together these used 7.2 vCPU-minutes."]}}